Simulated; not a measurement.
{"formula": "C7H11NO3S", "space_group": "Cc", "property": "effective masses", "method": {"name": "r²SCAN+rVV10 without spin–orbit coupling or phonons, as the bare bands' conductivity masses, averaged over each edge's carriers at 300 K", "program": "The DFT code and BoltzTraP2 26.3.1"}, "notes": ["A carrier's mass is the harmonic mean over directions.", "The distance to the next band is the least at one k-point, among the states within 0.1 eV of the edge.", "Values are capped at 50 mₑ. A heavier mass is only rough, and the interpolation's noise can make it far too light.", "Coordinates of k are in the reciprocal axes of the conventional cell.", "The remaining notes are on the crystal's structure and ground state.", "In a crystal of molecules, the gap in r²SCAN+rVV10 was typically 35 to 45% narrower than by G₀W₀ in our tests."], "caution": "Some of these results are doubtful; see the notes after them.", "structure": {"cell": {"a": 7.06, "b": 10.186, "c": 10.893, "beta": 105.57}, "sites": [["C", "4a", 0, 0.0319, 0], ["C", "4a", 0.0222, 0.4398, 0.6318], ["C", "4a", 0.0709, 0.1748, 0.0159], ["C", "4a", 0.0978, 0.0447, 0.6254], ["C", "4a", 0.2484, 0.2068, 0.9669], ["C", "4a", 0.4357, 0.0364, 0.2414], ["C", "4a", 0.4391, 0.1326, 0.013], ["H", "4a", 0.0485, 0.3282, 0.4683], ["H", "4a", 0.0378, 0.012, 0.4184], ["H", "4a", 0.182, 0.4451, 0.6624], ["H", "4a", 0.1914, 0.124, 0.6093], ["H", "4a", 0.2007, 0.1948, 0.8631], ["H", "4a", 0.2834, 0.3109, 0.9833], ["H", "4a", 0.3402, 0.4703, 0.4816], ["H", "4a", 0.4529, 0.2566, 0.4738], ["H", "4a", 0.476, 0.063, 0.7762], ["H", "4a", 0.5048, 0.1027, 0.3188], ["H", "4a", 0.4856, 0.4146, 0.1662], ["O", "4a", 0.2728, 0.2921, 0.2384], ["O", "4a", 0.4376, 0.009, 0.5144], ["O", "4a", 0.4434, 0.3019, 0.7207], ["N", "4a", 0.2225, 0.0459, 0.2197], ["S", "4a", 0.1269, 0.1933, 0.1858]], "relaxed_in": "r²SCAN+rVV10", "starting_structure": "a measured one from the Crystallography Open Database"}, "values": {"electron_mass_mₑ": 1.6, "electron_masses_by_direction_mₑ": {"at 5° from a": 0.97, "at 5° from the normal to the ab plane": 2.0, "along b": 3.1}, "electron_density_of_states_mass_mₑ": 1.7, "effective_density_of_conduction_states_at_300_K_per_cm3": 5.7e+19, "conduction_bottom_at": "Γ", "distance_to_the_next_conduction_band_eV": 0.17, "hole_mass_mₑ": 5.8, "hole_masses_by_direction_mₑ": {"at 4° from c": 3.0, "at 4° from the normal to the bc plane": 5.9, "along b": "over 50"}, "hole_density_of_states_mass_mₑ": 9.1, "effective_density_of_valence_states_at_300_K_per_cm3": 6.9e+20, "valence_top_at": "near k = (0.41, 0.07, 0.07)", "distance_to_the_next_valence_band_eV": 0.03}, "ground_state": {"method": "r²SCAN+rVV10", "program": "dft", "energy_above_hull_meV_per_atom": 265, "magnetic_order": "none"}, "notes_on_the_results": {"notes": ["Holes, whose edge lies at a point near k = (0.41, 0.07, 0.07): 2.96 mₑ at 4° from c, 5.92 at 4° from the normal to the bc plane and 79 along b, with a harmonic mean of 5.78. Their density-of-states mass, with all bands and valleys, is 9.07 mₑ. At the edge's own wavevector, the next band lies 0.23 eV lower. Among the states within 0.1 eV of the edge, that vertical distance falls to about 0.03 eV.", "HSE06 puts the valence top at zone-boundary point k = (0.5, 0.5, 0), so the holes' masses may differ from these."], "on_the_method": {"known_error": "We have no test on crystals of molecules or on bands as narrow as its holes', whose masses depend strongly on the functional, and whose real carriers often hop as small polarons."}}, "run_times": {"this_property": ["r²SCAN+rVV10 single point with band energies, 7 runs (46 atoms, 30 k-points): from 7 s (bands at 1 k-point) to 2.1 min (bands at 291 k-points) on 16 vCPUs, summing to 6.1 min.", "BoltzTraP2, band interpolation and Boltzmann transport (46 atoms, 4 bands, 570 irreducible k-points): 16 s on 4 vCPUs (Intel Xeon).", "Together these used 98 vCPU-minutes."]}}